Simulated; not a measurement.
{"formula": "ZnGa2TeS3", "space_group": "P1", "property": "piezoelectric response", "method": {"name": "r²SCAN, from the Berry phases and stresses of strained cells, the Born charges and the vibrations at Γ, at 0 K", "program": "dft", "known_error": "In our tests of r²SCAN on three crystals like wurtzite, d₃₃ was 2 to 20% from the measured one, and a soft crystal's coefficients, or those whose electrons' and atoms' parts largely cancel, can be much further off."}, "notes": ["The coefficients are the independent ones of one domain, in Voigt's notation, with x along a and y in the plane of a and b. e is for a held strain, and d for a free crystal. Both change sign in the inverted crystal.", "The values leave out spin–orbit coupling.", "The remaining notes are on the crystal's structure and ground state.", "The gap in r²SCAN is typically 20 to 30% too narrow, by our tests."], "structure": {"cell": {"a": 5.481, "b": 5.557, "c": 6.489, "alpha": 112.6, "beta": 112.85, "gamma": 92.03}, "sites": [["Zn", "1a", 0, 0, 0], ["Ga", "1a", 0.5234, 0.4839, 0.0059], ["Ga", "1a", 0.7853, 0.2654, 0.5238], ["Te", "1a", 0.3832, 0.8587, 0.2974], ["S", "1a", 0.1449, 0.1357, 0.7565], ["S", "1a", 0.6459, 0.6112, 0.7554], ["S", "1a", 0.8855, 0.3678, 0.2513]], "relaxed_in": "r²SCAN", "starting_structure": "a calculated one from the Open Quantum Materials Database"}, "values": {"largest_longitudinal_e_C_per_m2": 0.24, "largest_longitudinal_d_pC_per_N": 2.7, "largest_shear_d_pC_per_N": 3.8, "size_of_hydrostatic_d_pC_per_N": 1.2, "largest_longitudinal_g_mV_m_per_N": 33.5, "largest_thickness_coupling_k2_percent": 0.7, "largest_shear_thickness_coupling_k2_percent": 0.5, "largest_clamped_film_e31f_C_per_m2": 0.11, "largest_harvesting_figure_GPa": 0.14, "e_C_per_m2": {"e11": 0.09, "e12": 0.05, "e13": 0.04, "e14": -0.04, "e15": -0.06, "e16": 0.03, "e21": 0.05, "e22": 0.05, "e23": 0.02, "e24": -0.02, "e25": -0.05, "e26": 0.03, "e31": -0.01, "e32": -0.02, "e33": -0.02, "e34": 0.04, "e35": 0.07, "e36": -0.09}, "d_pC_per_N": {"d11": 1.2, "d12": 0.2, "d13": -0.5, "d14": -1.3, "d15": -1.6, "d16": 0.7, "d21": 0.4, "d22": 0.7, "d23": -0.5, "d24": -0.5, "d25": -1.4, "d26": 0.7, "d31": 0.1, "d32": -0.1, "d33": 0.0, "d34": 1.2, "d35": 2.1, "d36": -2.5}}, "ground_state": {"method": "r²SCAN", "program": "dft", "energy_above_hull_meV_per_atom": 31, "magnetic_order": "none"}, "notes_on_the_results": {"notes": ["Elastic constants, with the atoms free and no field: C₁₁ = 69.0, C₁₂ = 34.8, C₁₃ = 37.7, C₂₂ = 69.0, C₂₃ = 37.8, C₃₃ = 74.9, C₄₄ = 40.7, C₅₅ = 39.9 and C₆₆ = 39.1 GPa, among others.", "The longitudinal e is largest in size along (x, y, z) = (−0.66, −0.49, 0.57), at −0.24 C/m². Of that, +0.57 comes from the electrons with the atoms held, and −0.81 from the atoms' shifts.", "A plate's most nearly longitudinal thickness vibration has a coupling k² of up to 0.7%, with the plate's normal along (x, y, z) = (−0.70, −0.48, 0.53). Along it, the static permittivity with the cell held is 9.1, and the stiffness against stretching is 108 GPa. A shear thickness vibration's k² is up to 0.5%, with the normal along (x, y, z) = (0.00, −0.66, 0.75). Its motion is along (x, y, z) = (1.00, −0.07, −0.04), with an e of 0.12 C/m² in size and a stiffness at zero field of 37.0 GPa. The static permittivity along that normal is 9.3.", "In a film that its substrate holds in the plane, the transverse coefficient e₃₁,f, which is the charge on its faces for a stretch in the plane, is up to 0.11 C/m² in size, with the film's normal along (x, y, z) = (0.00, 0.10, 0.99). With that normal, e₃₁,f is −0.11 C/m² for a stretch along (x, y, z) = (0.69, 0.72, −0.08), against +0.09 for one across that. Of the −0.11, +0.55 comes from the electrons with the atoms held, and −0.66 from the atoms' shifts. The harvesting figure e₃₁,f²/ε is up to 0.14 GPa, with the normal along (x, y, z) = (−0.68, −0.44, 0.59), where the film's relative permittivity is 9.2.", "In size, the largest longitudinal d is 2.7 pC/N, along (x, y, z) = (−0.69, −0.50, 0.52). The largest voltage coefficient g of a plate with electrodes on its faces, which is d over the free crystal's permittivity, both along its normal, is 33.5 mV m/N, along (x, y, z) = (−0.69, −0.52, 0.51). The largest shear coefficient of any cut is 3.8 pC/N in size, with the field along (x, y, z) = (−0.12, −0.49, 0.86), and the shear in a plane that contains the field. The hydrostatic coefficient, which is the polarisation that an equal pressure on all sides gives, is 1.2 pC/N in size."]}, "run_times": {"this_property": ["r²SCAN DFPT Γ-point phonons, permittivity and Born charges with their ground state (7 atoms, 100 k-points, further k-points of its own for the field's response): 55 s on 16 vCPUs (AMD EPYC).", "r²SCAN single point with Berry-phase polarisation, 13 runs (7 atoms, 100 k-points): 17 to 25 s each on 4 vCPUs (AMD EPYC), summing to 4.3 min.", "Together these used 32 vCPU-minutes."]}}